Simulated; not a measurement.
{"formula": "La3AlSn2", "space_group": "Pnma", "property": "magnetic ordering temperature, exchange couplings and magnons", "method": {"name": "r²SCAN linear response, with a classical Monte Carlo", "program": "The DFT code and UppASD 6.0.2"}, "notes": ["The spins are turned slightly, with all the electrons free to relax, and the energy is mapped on E = −Σ J e·e over pairs of unit vectors, so a positive J favours parallel spins.", "The model leaves out anisotropy, which can hold a collinear order against a small gain.", "The Curie–Weiss temperature is much rougher than an ordering temperature, and can have the wrong sign where couplings compete.", "A coupling's neighbours are the number of such pairs that an atom of its first site has, on average.", "An element's sites are numbered as they come in the structure.", "The values leave out spin–orbit coupling.", "The remaining notes are on the crystal's structure and ground state.", "r²SCAN can give a metal moments that are too large, or that the real one lacks, and can choose the wrong order."], "caution": "Some of these results are doubtful; see the notes after them.", "structure": {"cell": {"a": 12.95, "b": 4.567, "c": 12.714}, "sites": [["La", "4c", 0.0553, 0.25, 0.1177], ["La", "4c", 0.206, 0.25, 0.7944], ["La", "4c", 0.3805, 0.25, 0.06], ["Al", "4c", 0.1345, 0.25, 0.3654], ["Sn", "4c", 0.3052, 0.25, 0.4958], ["Sn", "4c", 0.4753, 0.25, 0.8129]], "relaxed_in": "r²SCAN", "starting_structure": "a calculated one from the Alexandria database"}, "values": {"neel_temperature_K": null, "mean_field_temperature_K": null, "curie_weiss_temperature_K": 123, "model_keeps_the_order": false, "magnon_bandwidth_meV": null, "mean_spins_with_what_they_induce_μB": {"La1": 0.5, "La2": 0.42}, "chief_couplings": [{"pair": "La1–La1", "distance_Å": 4.03, "neighbours": 2, "spins": "parallel", "J_meV": 11.3}, {"pair": "La1–La1", "distance_Å": 4.57, "neighbours": 2, "spins": "parallel", "J_meV": 4.3}, {"pair": "La1–La2", "distance_Å": 4.23, "neighbours": 2, "spins": "parallel", "J_meV": 5.8}, {"pair": "La1–La2", "distance_Å": 4.45, "neighbours": 2, "spins": "opposed", "J_meV": 0.9}, {"pair": "La1–La2", "distance_Å": 4.55, "neighbours": 1, "spins": "parallel", "J_meV": 3.1}, {"pair": "La2–La2", "distance_Å": 4.57, "neighbours": 2, "spins": "parallel", "J_meV": 3.7}, {"pair": "La2–La2", "distance_Å": 6.57, "neighbours": 2, "spins": "opposed", "J_meV": -1.2}]}, "ground_state": {"method": "r²SCAN", "program": "dft", "energy_above_hull_meV_per_atom": 58, "magnetic_order": "antiferromagnetic"}, "notes_on_the_results": {"notes": ["No d or f shell in it has a moment of over 0.25 μB, so the model takes the atoms with the largest moments for its spins. Such moments needn't act as rigid spins, so its temperatures may be far off.", "In this calculation it is a metal. The moment on La3 (0.10 μB) counts as induced, and not as a spin. Induced moments are by Hirshfeld's partitioning.", "All of one atom's couplings add up to: La1 +47.3, La2 +24.3 meV. In such a sum each counts as positive where it favours this order. The model fades them out between 12 and 24 Å, and each sum is of the faded ones, though the chief couplings are given whole. In the model, parallel spins lie 3.1 meV per spin above this order, with the structure held.", "Cooled in UppASD, the model ends in a spiral or canted state, 0.46 meV per spin below this order. That gain is 2.5% of the cooled state's energy. In that state the La1–La2 pairs at 4.45 Å that are opposed in this order have a mean cosine of −0.43, and the La2–La2 pairs at 9.52 Å that are parallel in this order have a mean cosine of −0.67.", "In a classical Monte Carlo (UppASD) the cooled state orders at 76 K, against 156 K in mean field. Since that state isn't the collinear order that was calculated, neither of its temperatures is given as a value. Moments this small change their size as they turn, which the model leaves out, so the temperatures may be wrong by a factor of two or more.", "The response is on a k-mesh of 162 points, with a smearing of 0.1 eV.", "A metal's distant couplings converge slowly. In our test on 142 metals of up to 16 atoms, by the force theorem, a k-mesh 1.5 times as fine, with the couplings faded out by 36 Å, changed the mean-field temperature by a median 1%. It changed those stiffnesses and magnon speeds that we would give as values by a median 3%, and one in ten by over 14%, and it reversed the order's stability against small turns in 9 of the metals."]}, "run_times": {"this_property": ["r²SCAN single point (24 atoms, 24 k-points, spin-polarised, light settings): 42 s on 16 vCPUs (Intel Xeon).", "r²SCAN single point with exchange couplings (24 atoms, 162 k-points, spin-polarised): 17 min on 60 vCPUs (Intel Xeon).", "UppASD, classical Heisenberg Monte Carlo temperature scan with the model's ground state (8 spins and 2,488 couplings per cell, supercells of some thousands of spins): 19 min on 2 vCPUs (AMD EPYC).", "Together these used 18 vCPU-hours."]}}